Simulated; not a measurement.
{"formula": "Pr3AlC", "space_group": "Pm-3m", "property": "electric field gradients and quadrupole couplings", "method": {"name": "r²SCAN", "program": "our DFT code", "known_error": "In our tests on 74 crystals, 83 quadrupole couplings of various elements lay typically 10% from the measured ones, and within 25% four times in five, though small ones can be far off."}, "notes": ["The gradients are for atoms at rest. Vzz is the tensor's principal value of largest size.", "In our tests on five metals of lanthanides with 4f in the core, each relaxed in both codes, our DFT code's and VASP's gradients at atoms other than the lanthanide and Pt differed by up to a quarter, and small ones and their asymmetries by more.", "The remaining notes are on the crystal's structure and ground state.", "Pr is calculated as trivalent, with its 4f electrons held in the core, so their moment and levels are left out. Its PAW file is pslibrary's, regenerated with an added f projector that was set by agreement with VASP."], "values": {"sites": {"Pr": {"Vzz_1e21_V_per_m2": null}, "Al": {"Vzz_1e21_V_per_m2": 0.0}, "C": {"Vzz_1e21_V_per_m2": 0.0}}}, "structure": {"cell": {"a": 5.154}, "sites": [["Pr", "3c", 0, 0.5, 0.5], ["Al", "1a", 0, 0, 0], ["C", "1b", 0.5, 0.5, 0.5]], "relaxed_in": "r²SCAN", "starting_structure": "a calculated one from the Materials Project"}, "ground_state": {"method": "r²SCAN", "program": "our DFT code", "energy_above_hull_meV_per_atom": 36, "magnetic_order_without_4f_moments": "none"}, "notes_on_the_results": {"notes": ["In 10²¹ V/m², Vzz comes out as −34.7 (asymmetry 0.00) at Pr. That isn't given as a value, since the 4f electrons are frozen as a round shell, which leaves out their own gradient."]}, "run_times": {"this_property": ["Our DFT code, r²SCAN single point with electric field gradients, 2 runs (5 atoms): 6 s (1,372 k-points) and 10 s (2,916 k-points) on 4 vCPUs (AMD EPYC)."]}}